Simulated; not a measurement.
{"formula": "Co2SiO4", "space_group": "Imma", "property": "electronic permittivity and Born charges", "method": {"name": "HSE06 perturbation theory, with the ions held, on the structure from r²SCAN+U (U = 2.3 eV on Co), in its magnetic order and averaged over that order's domains", "program": "dft", "known_error": "In our tests of HSE06 on 15 magnetic insulators, beside four in which it gave no value or didn't finish, the electronic permittivity was typically 6% from the measured one, and no crystal's mean error was much over 10%, except in two compounds of Eu, whose values were 20 and 51% too high."}, "notes": ["The indices and the reflectance, at normal incidence, hold well below the gap and above the vibrations, and the polarisability is by Clausius and Mossotti's relation. A single permittivity is a mean over directions, and the single index and the reflectance follow from the mean electronic permittivity. The principal indices are listed lowest first, and the birefringence is their spread.", "Tensors have x along a and y in the plane of a and b, and a Born tensor is that of the atom at its site's listed position, with a row for each direction of the field. An element's sites are numbered in the structure's order.", "The structure's stability wasn't tested in HSE06.", "The remaining notes are on the crystal's structure and ground state.", "The measured crystal that matches it was made under high pressure, and may be only metastable at normal pressure.", "A real form can lie above another if it is made at high pressure or temperature. DFT can also misrank two forms, as r²SCAN puts rutile above anatase, and hcp Co above bcc.", "In our tests on oxides, the gap in r²SCAN with a U missed measured ones by 0.5 eV on average, and was about as often too wide as too narrow.", "r²SCAN+U can choose the wrong magnetic order, or give one to a crystal that really has none."], "caution": "The crystal's structure or ground state is in some doubt; see the notes after the results.", "structure": {"cell": {"a": 5.762, "b": 11.542, "c": 8.33}, "sites": [["Co", "4a", 0, 0, 0], ["Co", "4e", 0, 0.25, 0.0274], ["Co", "8g", 0.25, 0.624, 0.25], ["Si", "8h", 0, 0.1214, 0.3837], ["O", "4e", 0, 0.25, 0.2854], ["O", "4e", 0, 0.25, 0.7813], ["O", "8h", 0, 0.014, 0.2562], ["O", "16j", 0.2353, 0.1229, 0.4934]], "relaxed_in": "r²SCAN+U (U = 2.3 eV on Co)", "starting_structure": "a measured one from the Crystallography Open Database"}, "values": {"electronic_permittivity": 3.73, "refractive_index": 1.93, "principal_refractive_indices": [1.909, 1.938, 1.943], "birefringence": 0.033, "reflectance_below_the_gap": 0.101, "electronic_polarisability_Å3_per_formula_unit": 7.87, "electronic_permittivity_tensor": [[3.77, 0, 0], [0, 3.76, 0], [0, 0, 3.65]], "born_charges_e": [{"site": "Co1", "mean": 2.29, "tensor": [[2.39, 0, 0], [0, 2.28, 0.12], [0, 0.11, 2.2]]}, {"site": "Co2", "mean": 2.22, "tensor": [[2.31, 0, 0], [0, 2.03, 0], [0, 0, 2.31]]}, {"site": "Co3", "mean": 2.21, "tensor": [[2.15, 0, 0.01], [0, 2.32, 0], [0.01, 0, 2.16]]}, {"site": "Si", "mean": 3.54, "tensor": [[3.64, 0, 0], [0, 3.59, 0.22], [0, 0.2, 3.38]]}, {"site": "O1", "mean": -2.02, "tensor": [[-1.29, 0, 0], [0, -2.67, 0], [0, 0, -2.12]]}, {"site": "O2", "mean": -2.02, "tensor": [[-2.32, 0, 0], [0, -2.14, 0], [0, 0, -1.61]]}, {"site": "O3", "mean": -2.02, "tensor": [[-1.62, 0, 0], [0, -2.34, -0.56], [0, -0.57, -2.09]]}, {"site": "O4", "mean": -1.98, "tensor": [[-2.36, -0.05, -0.44], [-0.02, -1.66, -0.06], [-0.44, -0.01, -1.92]]}]}, "measured": ["Measured: refractive index 1.95 (beta (modified spinel), at 589 nm, greatest principal value)."], "ground_state": {"method": "r²SCAN+U", "program": "dft", "energy_above_hull_meV_per_atom": 23, "magnetic_order": "antiferromagnetic"}, "notes_on_the_results": {"notes": ["The remaining notes are on the crystal's structure and ground state.", "The crystal lies 23 meV per atom above another structure of this formula, one from the Materials Project in space group Pnma."]}, "run_times": {"this_property": ["HSE06 single point (56 atoms, 12 k-points, spin-polarised): 2.9 h on 16 vCPUs (AMD EPYC).", "HSE06 DFPT permittivity and Born charges with their ground state (56 atoms, 12 k-points, further k-points of its own for the field's response, spin-polarised): 64 min on 32 vCPUs (Intel Xeon).", "Together these used 80 vCPU-hours."]}}